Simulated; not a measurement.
{"reaction": "SnMe3(CH2Ph) → SnMe3 + CH2Ph", "what": "Loss of CH2Ph from (benzyl)trimethyltin as a radical, in the gas", "ligands": {"Me": "methyl", "CH2Ph": "benzyl"}, "about": "Each species is calculated as one uncharged molecule in vacuum, in its lowest form found, whatever its form in a real solid, liquid or vapour. Molecules are chosen to fill series, and some have never been made.", "series": ["Loss of CH2Ph from MMe3(CH2Ph) as a radical, in the gas", "Loss of X from SnMe3X as a radical, in the gas"], "method": {"program": "The DFT code, in Gaussian basis sets, with all electrons and scalar relativity (X2C).", "structures": "Shapes, conformers and spins were searched with the learned potential OrbMol-v2. The lowest few of each spin were then relaxed in PBE0-D3(BJ), which also gave the harmonic vibrations. That used x2c-TZVPPall on C and H, and the energies' basis on other atoms.", "energies": "Single points on those structures, each with a search for lower electronic states, in x2c-TZVPPall (quadruple zeta from K on) with added diffuse functions, and with no counterpoise correction. Open shells are unrestricted, and so is a singlet where that lowers it. Each species has the spin that is lowest in ωB97M-V, which is the main method. ωB97M(2) is a double hybrid.", "CCSD(T)": "On restricted Hartree–Fock orbitals, in x2c-TZVPPall, plus MP2's change on going to x2c-QZVPPall with added diffuse functions. Hf to Hg instead have cc-pwCVTZ-PP and cc-pwCVQZ-PP, with core potentials. The valence is correlated, with any shells just under it, and the rest is frozen. It isn't extrapolated to a complete basis.", "thermal_terms": "An ideal gas at 1 bar, of rigid rotors with PBE0-D3(BJ)'s unscaled harmonic vibrations. The entropy of modes under about 100 cm⁻¹ is damped by Grimme's formula. Only one conformer counts, so entropies and free energies of floppy molecules are rough. All the methods share these terms, and the spin–orbit shift.", "charges_and_bond_orders": "Intrinsic charges and spin populations come from the DFT code's own form of intrinsic atomic orbitals, and bond orders are Wiberg–Mayer indices in similar orbitals.", "spin_orbit_coupling": "Its shift is that of self-consistent two-component PBE0, in a triple-zeta basis with spin–orbit core potentials on heavy atoms. A light degenerate radical has its first-order lowering instead, and a free F, Cl or Br atom has its hydride's shift plus that lowering (an atom's from the DFT code's built-in PBE atom)."}, "check_against_measurements": "On 36 measured main-group bond enthalpies (nearly all to H, halogens or alkyls, and none of them to Ga or In), ωB97M-V is off by a mean of 10 kJ/mol (3.1%), and passes the marks that were set beforehand. Its changes between like molecules are 18% off, and 40 of the 40 clear ones have the right sign. The other methods' mean errors are PBE0-D3(BJ) 4.7% on 39, r²SCAN-D4 5.4% on 39, ωB97M(2) 3.3%, CCSD(T) 3.3% on 38. Cases that the two ωB97M functionals were probably fitted to don't count for those.", "check_of_the_search": "Of 139 random reactions that were searched again, with 2.5 times the effort and other random starts, 0 of 263 species and 2 of 32 saddles came out over 4 kJ/mol lower. The largest fall in a barrier was 41 kJ/mol (13%). The reaction enthalpies moved by a mean of 0.1 kJ/mol (0.04%). That leaves out 1 whose repeat hadn't ended.", "products_less_reactants": {"enthalpy_at_298_K_kJ_per_mol": {"ωB97M-V": 245.8, "PBE0-D3(BJ)": 235.2, "r²SCAN-D4": 215.3, "ωB97M(2)": 253.5, "CCSD(T)": 250.7}, "agreement": "The 5 values agree on its sign. They span 38 kJ/mol, or 16% of ωB97M-V's.", "its_parts_kJ_per_mol": {"ωB97M-V electronic energy": 257.5, "spin–orbit shift": -0.2, "PBE0-D3(BJ) zero-point energy": -11.6, "heating to 298 K": 0.2}, "PBE0-D3(BJ)_entropy_at_298_K_J_per_mol_K": 178, "ωB97M-V_Gibbs_energy_at_1_bar_kJ_per_mol": {"298 K": 193, "500 K": 154, "700 K": 115}, "D3(BJ)_dispersion's_part_of_PBE0's_value_kJ_per_mol": 17.9}, "the_broken_bond_in_PBE0-D3(BJ)": {"ligand": "CH2Ph", "distances_Å": {"Sn–C": 2.177}, "bond_order": 0.8, "relaxed_force_constant_N_per_m": 189, "ligand's_intrinsic_charge_e": -0.32, "ligand's_Bader_charge_e": -0.42, "electronic_energy_to_part_the_unrelaxed_fragments_kJ_per_mol": 296, "their_relaxation_afterwards_kJ_per_mol": {"the rest": -2, "the ligand": -48}}, "ceilings_on_the_rate": {"method": "A rough ceiling, as no path was searched: the equilibrium constant, times the rate at which the two products would rejoin if every collision of hard spheres 5 Å across did so, and at most kT/h. A barrier to rejoining, a change of spin or the need to line up makes the real rate lower, perhaps by powers of ten. It's the forward rate alone, in the high-pressure limit, so a small molecule at a reactor's pressure can be far slower, and a surface far faster. The rates aren't checked against measurements, and an error of 10 kJ/mol changes one 8-fold at 300 °C. The methods share their entropies, whose error can be tenfold too, and isn't in the spread.", "200 °C": {"log10_of_the_rate_per_s": {"ωB97M-V": -7.8, "PBE0-D3(BJ)": -6.7, "r²SCAN-D4": -4.5, "ωB97M(2)": -8.7, "CCSD(T)": -8.4}, "spread_across_methods_in_powers_of_ten": 4.2, "in_ωB97M-V": {"set_by": "the products' parting", "ΔH_kJ_per_mol": 245, "log10_of_the_prefactor_of_exp(−ΔH/RT)_per_s": 19.2}}, "300 °C": {"log10_of_the_rate_per_s": {"ωB97M-V": -3.1, "PBE0-D3(BJ)": -2.1, "r²SCAN-D4": -0.3, "ωB97M(2)": -3.8, "CCSD(T)": -3.5}, "spread_across_methods_in_powers_of_ten": 3.5, "in_ωB97M-V": {"set_by": "the products' parting", "ΔH_kJ_per_mol": 244, "log10_of_the_prefactor_of_exp(−ΔH/RT)_per_s": 19.2}}, "400 °C": {"log10_of_the_rate_per_s": {"ωB97M-V": 0.3, "PBE0-D3(BJ)": 1.1, "r²SCAN-D4": 2.7, "ωB97M(2)": -0.3, "CCSD(T)": -0.1}, "spread_across_methods_in_powers_of_ten": 3.0, "in_ωB97M-V": {"set_by": "the products' parting", "ΔH_kJ_per_mol": 243, "log10_of_the_prefactor_of_exp(−ΔH/RT)_per_s": 19.1}}}, "species": [{"species": "SnMe3(CH2Ph)", "name": "(benzyl)trimethyltin", "formula": "C10H16Sn", "spin": "singlet", "starts_relaxed": {"by the learned potential": 32, "by DFT, until clearly higher": 3}, "in_PBE0-D3(BJ)": {"bonds_to_the_centre": [{"ligand": "Me", "count": 3, "distances_Å": {"Sn–C": 2.146}, "bond_order": 0.88, "relaxed_force_constant_N_per_m": 213, "ligand's_intrinsic_charge_e": -0.29}, {"ligand": "CH2Ph", "count": 1, "distances_Å": {"Sn–C": 2.177}, "bond_order": 0.8, "relaxed_force_constant_N_per_m": 189, "ligand's_intrinsic_charge_e": -0.32}], "angles_degrees": {"C–Sn–C": [108, 110, 111]}, "centre's_charge_e": {"intrinsic": 1.18, "Bader": 1.6}, "dipole_moment_D": 0.91, "highest_filled_level_eV": -6.3, "orbital_gap_eV": 5.92, "zero_point_energy_kJ_per_mol": 594.0, "entropy_at_298_K_J_per_mol_K": 509, "strongest_harmonic_infrared_bands_[cm⁻¹,km/mol]": [[534, 57], [720, 40], [780, 225], [1111, 41], [3154, 43]], "atoms_Å": "Sn 0.000 0.000 0.000; C -2.021 -0.504 0.518; H -2.079 -1.539 0.852; H -2.664 -0.377 -0.353; H -2.383 0.142 1.318; C 1.276 -0.097 1.727; H 0.918 0.583 2.500; H 2.297 0.179 1.463; H 1.282 -1.110 2.130; C 0.717 -1.306 -1.544; H 0.677 -2.344 -1.212; H 0.095 -1.195 -2.433; H 1.747 -1.062 -1.804; C -2.257 2.387 -1.845; C -3.101 2.400 -2.943; C -2.609 2.121 -4.209; C -1.261 1.832 -4.362; C -0.418 1.819 -3.263; C -0.898 2.096 -1.981; C -0.006 2.026 -0.796; H -2.654 2.608 -0.860; H -4.151 2.633 -2.808; H -3.268 2.133 -5.068; H -0.860 1.618 -5.346; H 0.634 1.593 -3.395; H -0.338 2.694 0.000; H 1.024 2.282 -1.049"}}, {"species": "SnMe3", "name": "trimethyltin", "formula": "C3H9Sn", "spin": "doublet", "⟨S²⟩_in_ωB97M-V": 0.752, "starts_relaxed": {"by the learned potential": 16, "by DFT, until clearly higher": 1}, "in_PBE0-D3(BJ)": {"bonds_to_the_centre": [{"ligand": "Me", "count": 3, "distances_Å": {"Sn–C": 2.164}, "bond_order": 0.91, "relaxed_force_constant_N_per_m": 194, "ligand's_intrinsic_charge_e": -0.28}], "angles_degrees": {"C–Sn–C": [108]}, "centre's_charge_e": {"intrinsic": 0.84, "Bader": 1.14}, "centre's_intrinsic_spin_population": 0.81, "dipole_moment_D": 0.38, "highest_filled_level_eV": -5.3, "orbital_gap_eV": 2.93, "zero_point_energy_kJ_per_mol": 280.2, "entropy_at_298_K_J_per_mol_K": 373, "strongest_harmonic_infrared_bands_[cm⁻¹,km/mol]": [[513, 70], [776, 134], [3052, 39], [3145, 23], [3166, 16]], "atoms_Å": "Sn 0.000 0.000 0.000; C 1.465 -0.328 1.559; H 2.473 -0.183 1.174; H 1.284 0.391 2.361; H 1.377 -1.337 1.961; C -1.965 -0.223 0.880; H -2.063 0.494 1.698; H -2.096 -1.230 1.273; H -2.740 -0.026 0.140; C 0.196 2.050 -0.667; H -0.552 2.279 -1.426; H 0.046 2.709 0.191; H 1.188 2.225 -1.080"}}, {"species": "CH2Ph", "name": "benzyl radical", "formula": "C7H7", "smiles": "[CH2]c1ccccc1", "spin": "doublet", "⟨S²⟩_in_ωB97M-V": 0.791}], "run_times": ["search over shapes, conformers and spins, with the learned potential OrbMol-v2, 3 runs (13 to 27 atoms): 38 to 451 s each on 4 vCPUs (AMD EPYC).", "PBE0-D3(BJ) relaxations and vibrations, in the DFT code (27 atoms): 307 s on 16 vCPUs (AMD EPYC).", "single points in four functionals, with PBE0's charges and bond orders, in the DFT code (27 atoms): 149 s on 16 vCPUs (AMD EPYC).", "PBE0-D3(BJ) relaxations and vibrations, in the DFT code, 2 runs (13 to 14 atoms): 91 to 248 s each on 4 vCPUs (AMD EPYC).", "single points in four functionals, with PBE0's charges and bond orders, in the DFT code, 2 runs (13 to 14 atoms): 86 to 102 s each on 4 vCPUs (AMD EPYC).", "PBE0 single points without and with spin–orbit coupling, in the DFT code (27 atoms): 28 s on 8 vCPUs (AMD EPYC).", "CCSD(T) in a triple-zeta basis, and MP2 in a quadruple-zeta one, in the DFT code (27 atoms): 44 s on one H100.", "PBE0 single points without and with spin–orbit coupling, in the DFT code, 2 runs (13 to 14 atoms): 35 to 39 s each on 4 vCPUs (AMD EPYC).", "CCSD(T) in a triple-zeta basis, and MP2 in a quadruple-zeta one, in the DFT code, 2 runs (13 to 14 atoms): 183 to 287 s each on 16 vCPUs (AMD EPYC).", "PBE0-D3(BJ) single points of the two unrelaxed fragments, in the DFT code (13 atoms): 9 s on 8 vCPUs (AMD EPYC)."]}